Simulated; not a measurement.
{"formula": "Ru2AlB2", "space_group": "I4/mmm", "property": "relaxed structure and formation energy", "method": {"name": "r²SCAN", "program": "dft", "known_error": "On alloys and other crystals with few anions or none in our tests, it missed measured formation enthalpies by 0.05 eV per atom and volumes by 1.5% on average. Its competing phases and elements may have used any of our builds. Put on one zero, their energies agreed within 0.13 meV per atom in nine of ten, but about one magnetic run in fifty ended in another state."}, "notes": ["A learned potential took the relaxation's first steps, and DFT finished it. No distortion of lower symmetry was looked for, except any that an order of spins or orbitals brings, so the crystal may be unstable against one.", "The hull is built from a list of measured and predicted phases of these elements, in the same method. Most of those were relaxed by a learned potential and then loosely by DFT, which in a few left the potential's cell as it was.", "In our tests the cohesive energies of 22 transition metals missed by 0.4 eV per atom on average, and a compound carries its elements' errors in proportion.", "The states at the Fermi level are averaged over about 0.1 eV.", "The formation energy is relative to hcp Ru, fcc Al and α-rhombohedral B."], "structure": {"cell": {"a": 2.89, "c": 12.815}, "sites": [["Ru", "4e", 0, 0, 0.3774], ["Al", "2a", 0, 0, 0], ["B", "4d", 0, 0.5, 0.25]], "relaxed_in": "r²SCAN", "before_relaxation": {"source": "a calculated one from the Alexandria database", "space_group": "I4/mmm", "cell": {"a": 2.905, "c": 12.927}, "sites": [["Ru", "4e", 0, 0, 0.3769], ["Al", "2a", 0, 0, 0], ["B", "4d", 0, 0.5, 0.25]]}}, "values": {"formation_energy_eV_per_atom": -0.414, "energy_above_hull_meV_per_atom": 96, "cohesive_energy_eV_per_atom": 6.13, "band_gap_eV": 0.0, "states_at_fermi_level_per_eV_per_atom": 0.27, "unenhanced_sommerfeld_coefficient_mJ_per_K2_per_mol_of_atoms": 0.65, "density_g_per_cm3": 7.78, "volume_Å3_per_atom": 10.7, "magnetic_order": "none", "dimensions_of_bonding": 3, "is_polar": false, "nearest_neighbours_Å": {"B–B": 2.04, "Ru–B": 2.18, "Ru–Al": 2.58}, "neighbours": {"Ru": "4 B at 2.18 Å, 4 Al at 2.58 Å and 5 Ru (4 at 2.89 and 1 at 3.14 Å)", "Al": "8 Ru at 2.58 Å and 4 Al at 2.89 Å [distorted cuboctahedron]", "B": "4 B at 2.04 Å and 4 Ru at 2.18 Å"}, "lowest_mixture_of_other_formulas": [{"formula": "Ru4Al3B2", "space_group": "P4/mmm", "share_of_atoms": 0.6, "formation_energy_eV_per_atom": -0.642, "structure_is_from": "the Materials Project"}, {"formula": "RuB2", "space_group": "Pmmn", "share_of_atoms": 0.4, "formation_energy_eV_per_atom": -0.312, "structure_is_from": "the Materials Project"}], "energy_above_that_mixture_meV_per_atom": 96}, "notes_on_the_results": {"notes": ["Another structure of this formula, one built by analogy with a form of Fe₂AlB₂, in space group Cmmm, lies 34 meV per atom above the crystal.", "No lower state came from starting with parallel spins."]}, "run_times": {"relaxation_and_ground_state": ["The learned potential PET-MAD, first guess at the structure, which DFT may not use (5 atoms): 11 s on 4 vCPUs (AMD EPYC).", "r²SCAN single point, 5 runs (5 atoms): from 5 s (576 k-points, light settings) to 11 s (243 k-points, spin-polarised) on 4 vCPUs (Intel Xeon), summing to 41 s.", "r²SCAN relaxation (5 atoms, 675 k-points, 7 steps): 15 s on 4 vCPUs (Intel Xeon).", "r²SCAN single point with band energies (5 atoms, 800 k-points, bands at 346 k-points): 15 s on 4 vCPUs (Intel Xeon).", "Together these used 5.5 vCPU-minutes."]}}